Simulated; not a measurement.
{"property": "adsorption energy", "adsorbate": "GeH4", "adsorbate_name": "germane", "adsorbate_formula": "H4Ge", "surface": "bare bixbyite In₂O₃(111)", "series": ["Adsorption of the hydrides of Ge, As, Se and Br on bare bixbyite In₂O₃(111), changing the element", "Adsorption of GeH4 on bare oxides, changing the oxide", "Adsorption of GeH4 on bixbyite In₂O₃(111), changing how the surface is ended"], "definition": "The energy of the slab with one adsorbate, less those of the relaxed clean slab and the free adsorbate, so that a negative one means binding. It has no zero-point, thermal or spin–orbit term.", "method": "Plane-wave PAW DFT, with a dipole correction and Gaussian smearing of 0.01 eV, extrapolated to none. r²SCAN+rVV10 relaxed the slabs at a cutoff of 570 eV with the Γ point. rev-vdW-DF2, RPBE-D3, HSE06-D3 and ωB97M-V are self-consistent single points on those structures, at 510 eV (570 for ωB97M-V). D3 is the dftd3 library's, with zero damping for RPBE and Becke–Johnson damping for HSE06. The free adsorbate is in a box, at Γ. The DFT code's cutoffs are the middle of a smooth edge, and its single points have its search for lower electronic states. The slab's runs have no spin, and that with the adsorbate was tested for a magnetic state.", "slab": "The slab was cut from the bulk crystal, with 3 trilayers, of which the lowest is held. Its back is bare and relaxed. Its cell has 72 O and 48 In, and one adsorbate on one side, which is 0.56 per nm².", "search": "The learned potential PET-MAD with D3 proposed poses from 80 starts and 48 further moves, and a second search proposed other sites for a product. DFT took a few steps in 13 trials, and went on to relax 5. The search was for the whole molecule, and didn't look for its reactions, whose products may lie much lower. Starts were put in contact, so a barrier may lie between the gas and a structure here.", "known_errors": "Against 25 measured energies of small molecules on bare MgO, TiO₂ and ZnO, r²SCAN+rVV10 passed our check. It missed them by 0.12 eV on average (20% of their mean), always binding too strongly, and changes between like cases by 0.08 eV (23%). The other methods' errors in the energies were 9% in rev-vdW-DF2, 17% in RPBE-D3, 24% in HSE06-D3 and 19% in ωB97M-V. None of those adsorbates had Ge, so this case counts as unchecked. In 76 adsorptions of molecules on silicon and, less often, its oxide and nitride, mostly weak ones, the mean differences from our values corrected to CCSD(T) were 8% (0.05 eV) for r²SCAN+rVV10, 10% for rev-vdW-DF2, 12% for ωB97M-V, 15% for RPBE-D3 and 17% for HSE06-D3. In 70 random cases, two searches that were at least as thorough as this one differed by over 0.05 eV in five (by up to 1.2 eV, or about 50%), and in a sixth only one of them found a minimum with the molecule whole. So a lower structure is missed in a few per cent or more. In 25 cases, 1.3 to 2 times the area moved the energy by 0.02 eV on average (1%), and 0.19 at most. In 27 cases on nine crystalline faces, a slab half as thick again moved it by 0.01 eV on average (1%) and 0.08 at most, but on rutile TiO₂(110) the thickness moved it by up to 0.3 eV (12%).", "doubts": ["Some of these results are doubtful; see the notes after them."], "adsorption_energy_eV": {"r²SCAN+rVV10": -0.47, "rev-vdW-DF2": -0.33, "RPBE-D3": -0.27, "HSE06-D3": -0.5, "ωB97M-V": -0.46}, "agreement": "The 5 functionals agree on the sign. They span 0.23 eV, or 49% of r²SCAN+rVV10's value.", "lower_product_from_another_start": {"about": "So in r²SCAN+rVV10 the whole adsorbate is at best metastable. The barrier to this wasn't calculated and may be high, and other products may lie lower.", "mesh": "This state may have a partly filled band, so it and the clean slab also had single points with a Γ-centred 3×3 mesh. Those raise its energy in r²SCAN+rVV10 by 0.79 eV (54% of the first value), and give the values here. A rise from filling a band belongs to this coverage, and would be smaller for a more dilute adsorbate.", "binding": "It is split into GeH3 (bonded to the surface's O) and H (bonded to the surface's O). Within the adsorbate 1 Ge–H bond opened.", "energy_from_the_same_zero_eV": {"r²SCAN+rVV10": -0.68, "rev-vdW-DF2": -1.08, "RPBE-D3": -0.8, "HSE06-D3": null, "ωB97M-V": null}, "why_null": {"HSE06-D3": "It was run only on the first mesh, which is too coarse for this state.", "ωB97M-V": "This state may have a partly filled band, which a hybrid with full exchange at long range doesn't suit."}, "the_same_on_the_first_mesh_which_is_too_coarse_eV": {"r²SCAN+rVV10": -1.46, "rev-vdW-DF2": -1.88, "RPBE-D3": -1.58, "HSE06-D3": -1.38, "ωB97M-V": null}}, "in_r²SCAN+rVV10": {"geometry": {"about": "A bond here is a distance within 0.4 Å of the sum of two covalent radii, or 0.3 Å with H.", "binding": "No atom of it is within bonding distance of the surface, and it has no ordinary hydrogen bond.", "pair_that_comes_nearest_to_a_bond_ang": {"adsorbate H to surface In": 2.55}, "height_of_its_lowest_Ge_over_the_outermost_O_ang": 1.78, "its_most_changed_bonds_free_and_adsorbed_ang": {"Ge–H": [[1.519, 1.533], [1.519, 1.528], [1.519, 1.526], [1.52, 1.515]]}, "largest_move_in_the_slab_but_for_H_ang": {"O": 0.03}, "shortest_distance_to_its_periodic_images_ang": 11.98}, "parts_of_the_energy_eV": {"straining_the_slab": 0.01, "straining_the_adsorbate": 0.0, "joining_the_two_in_those_shapes": -0.48}, "rVV10's_term_within_the_whole_eV": -0.21, "bader_charges_e": {"net_on_the_adsorbate's_atoms": 0.05}, "dipole_of_the_free_adsorbate_debye": 0.0, "shift_of_the_vacuum_level_on_adsorption_eV": -0.27, "vibrations": {"about": "Harmonic and unscaled. The slab is fixed. Modes against the surface are rough, and those under 100 cm⁻¹ aren't listed.", "free_per_cm": [2177, 2176, 2176, 2163, 942, 941, 822, 820, 820], "adsorbed_per_cm": [2193, 2128, 2112, 2093, 929, 921, 826, 802, 799, 208, 180, 134], "change_of_zero_point_energy_on_adsorption_eV": 0.03}, "structure": {"about": "In Å, from the slab's nearest atom, with z along the outward normal.", "cell_ang": [[14.324, 0.0, 0.0], [-7.162, 12.405, 0.0], [0.0, 0.0, 25.0]], "adsorbate": ["Ge -0.01 2.31 2.75", "H -1.35 2.60 2.09", "H 1.02 3.34 2.26", "H 0.47 0.92 2.33", "H -0.14 2.40 4.26"], "nearest_atoms_of_the_slab": ["In 0.00 0.00 0.00", "In 1.90 3.52 -0.13", "In -2.13 3.32 -0.36", "O 1.87 -0.90 0.60", "O -3.74 2.25 0.46", "O 2.01 5.52 0.46", "O -1.74 -0.72 0.97", "O -0.25 4.24 -0.44", "O 1.44 1.50 -0.64", "O -1.46 1.31 -0.89", "O 3.73 2.56 0.50", "In 3.37 0.48 0.10", "In -3.32 0.24 -0.13"]}}, "orbital_levels_from_the_vacuum_eV": {"about": "A thin slab's edges differ from a thick crystal's, and may be those of either face. An empty level within 1.2 eV of the vacuum is left out.", "r²SCAN+rVV10": {"clean_slab_over_the_whole_zone": {"highest_filled": -6.5, "lowest_empty": -5.09}, "free_adsorbate": {"highest_filled": -8.66}, "with_the_adsorbate_on_the_mesh": {"highest_filled": -6.24, "lowest_empty": -4.81, "shares_of_those_on_the_adsorbate": [0.0, 0.01]}}, "HSE06": {"clean_slab_over_the_whole_zone": {"highest_filled": -7.18, "lowest_empty": -4.79}, "free_adsorbate": {"highest_filled": -9.25}, "with_the_adsorbate_on_the_mesh": {"highest_filled": -6.93, "lowest_empty": -4.52, "shares_of_those_on_the_adsorbate": [0.0, 0.01]}}}, "notes_on_the_results": {"doubts": ["In the product from another start the highest filled level lies on the slab, and in HSE06 is 1.9 eV above that of the clean one, when both are counted from the vacuum on the slab's far side. That is close to the clean one's gap on the relaxations' mesh (2.4 eV), given that a transfer of charge also shifts the bands. So electrons have probably gone into the slab's conduction band. That energy may then depend more than usual on the coverage and the functional, and a self-trapped state, which could be lower, wasn't searched for."]}, "runs_below": "They are those on the slab with its adsorbate, and any that ran out of memory. The references' had like inputs, and are left out with their warnings. The first steps were stopped after six on purpose, which the DFT code can call a failure.", "run_times": ["search for poses with the learned potential PET-MAD-S 1.6.0 and D3 (125 atoms): 1,595 s on 16 vCPUs (AMD EPYC).", "r²SCAN+rVV10 first steps from several poses in the DFT code, 4 runs (125 atoms): 230 to 366 s each on 8 vCPUs (AMD EPYC, Intel Xeon).", "r²SCAN+rVV10 relaxation, 4 runs (125 atoms): 39 to 254 s each on 8 vCPUs (AMD EPYC, Intel Xeon).", "relaxations with a learned potential, and not DFT (125 atoms): 25 s on one shared H100.", "r²SCAN+rVV10 forces at displaced structures, for vibrations, in the DFT code (125 atoms): 1,388 s on 8 vCPUs (AMD EPYC).", "run in the DFT code that needed more memory, 5 runs: 121 to 634 s each on 8 vCPUs (AMD EPYC, Intel Xeon).", "r²SCAN+rVV10 single point, 4 runs (125 atoms): 86 to 192 s each on 16 vCPUs (AMD EPYC, Intel Xeon).", "rev-vdW-DF2 and RPBE single points, 2 runs (125 atoms): 34 to 40 s each on 8 vCPUs (AMD EPYC).", "HSE06 single point, 2 runs (125 atoms): 401 to 1,209 s each on 8 vCPUs (AMD EPYC, Intel Xeon).", "ωB97M-V single point, 2 runs (125 atoms): 1,000 to 1,972 s each on 16 vCPUs (Intel Xeon).", "rev-vdW-DF2 single point (125 atoms): 143 s on 16 vCPUs (Intel Xeon).", "RPBE single point (125 atoms): 193 s on 16 vCPUs (Intel Xeon)."]}